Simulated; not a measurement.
{"step": "CHCHCHCHCH* → CHCHCHCHC* + H*", "face": "Mo₅Si₃(110)", "about": "Part of a network of reactions for the thermal atomic layer deposition of Mo5Si3 on itself. The slab was cut from the crystal at rev-vdW-DF2's lattice (a = 9.661, c = 4.905 Å), and is 6.8 Å thick, with its lowest 39% of atoms held and Si outermost. In rev-vdW-DF2 it had the lowest surface energy of 18 endings of 3 low-index faces that aren't polar, each in its smallest cell, at chemical potentials midway between those of the film's equilibria with its two neighbouring solids. In rev-vdW-DF2's tests of this slab with Cl, CO and an adatom, a finer k-mesh than the energies' moved an energy of adsorption by up to 0.01 eV (0.7%), a wider cell (where the site was the same) by 0.010 eV (0.5%), and more held layers by 0.11 eV (5.8%), where the percentages are of those energies' mean size.", "method": "Plane-wave PAW DFT in our DFT code. rev-vdW-DF2 made the structures and vibrations, from starts that learned potentials proposed, and r²SCAN+rVV10, optB88-vdW and RPBE are single points on those structures. optB88-vdW is close kin to rev-vdW-DF2, so their agreement shows little, and RPBE has no dispersion, so it binds large fragments too weakly. A star marks what is adsorbed. Each fragment is alone in its cell on a clean face, where a film that grows is crowded and rough. Energies are electronic, with no zero-point energy unless they say so. The slab is Mo30Si24, with its lowest 21 atoms held, in a cell of 1.01 nm² by 22.5 Å, with a dipole correction. Its k-mesh is 2×2 shifted for structures and 3×3 for energies, which are extrapolated from a Gaussian smearing of 0.2 eV. Each energy had a search for lower electronic states. rev-vdW-DF2's also tested for a magnet, and the other methods have spin only where it found one. Wavenumbers are with the slab held still, so by the reduced mass the stretch of a bond to one of its atoms is too low, by up to about half where that atom is much the lighter. Reactants and products are each at their lowest found, and apart, from runs that aren't among those timed here. Atoms count as bonded within 1.22 times the sum of their covalent radii plus 0.1 Å, and hollows of different stacking aren't told apart.", "search": "The learned potential PET-MAD began 18 scans and 40 guesses with the bonds half made, and refined the lowest, which it also tried at 24 other places. Another learned potential climbed from 32 copies of the lowest tops. DFT tried 2 of the lowest paths, and a lower one may exist. Moves between sites and conformers are taken to be faster than the step. One calculator jumped between all these structures, which is the likely cause of any warning on its trajectory's energy.", "known_errors": ["Against 15 barriers of small molecules on Ru, Rh, Ir and NiAl, derived from measurements (three are those of functionals that match molecular beams, one of them RPBE), the mean absolute error was 0.41 eV (46% of the mean size) in rev-vdW-DF2, 0.50 (55%) in r²SCAN+rVV10, 0.35 (39%) in optB88-vdW and 0.16 (18%) in RPBE. On average rev-vdW-DF2 put the 7 from the gas 0.56 eV (77%) too low, the 5 splittings on the surface 0.29 eV (31%) too low and the 3 recombinations 0.28 eV (22%) too high. In rev-vdW-DF2, 29 differences between them of over 0.2 eV (0.87 on average) were 58% off, and 86% had the right sign. So rev-vdW-DF2 missed our pass mark (0.2 eV and 25%, with differences under 50% off and 85% right in sign). RPBE met it. Trends between faces are barely tested. No measured case had a halogen, a precursor or a large ligand, or was on Mo or a silicide.", "A random 162 steps were searched again on PET-MAD alone, about three times as hard and from another seed. In rev-vdW-DF2 its top was over 0.1 eV lower (about 14% of a typical barrier) in 24, and that much higher in 11. Only 10 of the lower ones were converged saddles that lead to the products, and those were at most 0.5 eV lower.", "As a test of the program alone, VASP made r²SCAN+rVV10 single points on the same structures for 1099 steps of smaller fragments without spin. Its barriers differed from our DFT code's by a mean 0.004 eV (0.6% of their mean size), and by at most 0.03."], "outcome": "The top is a saddle that was converged on DFT's forces, with a negative curvature along its mode. DFT relaxations from its two sides gave the structures before and after it. Those could stop at 0.05 eV/Å, so either may be a shelf and no true minimum.", "top_above_the_reactants_eV": {"rev-vdW-DF2": 0.98, "r²SCAN+rVV10": 0.98, "optB88-vdW": 1.0, "RPBE": 0.85, "range": "0.15 eV, 16% of their mean size (0.02 eV without RPBE)"}, "reaction_energy_eV": {"rev-vdW-DF2": 0.04, "r²SCAN+rVV10": -0.05, "optB88-vdW": 0.02, "RPBE": -0.16, "range": "0.20 eV, of values near zero (0.09 eV without RPBE)", "signs": "differ"}, "rates": {"about": "By transition-state theory, at kT/h over the highest in free energy of the top and the two sides, with no tunnelling, diffusion or count of equivalent paths. Where two fragments meet, a constant is per site, and is to be multiplied by both coverages. The adsorbate's atoms vibrate harmonically on a rigid slab, with imaginary modes and those under 50 cm⁻¹ raised to that, which understates the entropy of what is loosely bound.", "°C": [200, 300, 400], "forward": {"rev-vdW-DF2_zero_point_change_to_the_top_eV": -0.13, "rev-vdW-DF2_prefactor_over_the_top_at_300_°C_per_s": "1.2e+13", "log10_rate_constant_per_s": {"rev-vdW-DF2": [4.0, 5.7, 6.8], "r²SCAN+rVV10": [4.0, 5.6, 6.8], "optB88-vdW": [3.8, 5.4, 6.6], "RPBE": [5.4, 6.8, 7.8], "range": [1.6, 1.4, 1.2], "range_without_RPBE": [0.2, 0.3, 0.2]}}, "backward": {"rev-vdW-DF2_zero_point_change_to_the_top_eV": -0.05, "rev-vdW-DF2_prefactor_over_the_top_at_300_°C_per_s": "1.2e+13", "log10_rate_constant_per_s": {"rev-vdW-DF2": [3.6, 5.3, 6.5], "r²SCAN+rVV10": [2.6, 4.5, 5.8], "optB88-vdW": [3.1, 4.9, 6.2], "RPBE": [2.8, 4.6, 5.9], "range": [1.0, 0.8, 0.7], "range_without_RPBE": [1.0, 0.8, 0.7]}}}, "in_rev-vdW-DF2": {"apart": {"CHCHCHCHCH*": "C to 2 Mo (×2); C to 1 Mo (×2); C to 1 Si", "CHCHCHCHC*": "C to 2 Mo and 1 Si; C to 1 Mo; C to 1 Si (×2)", "H*": "H to 2 Mo"}, "along_the_path": {"before": {"eV_against_the_top_on_the_structures_mesh": -0.43, "parting_C1–H2_Å": 1.18, "bonded": "C to 2 Mo and 1 Si; H to 1 Mo; C to 1 Si; C to 1 Mo and 1 Si"}, "top": {"eV_against_the_top_on_the_structures_mesh": 0.0, "parting_C1–H2_Å": 1.73, "bonded": "C to 2 Mo and 1 Si; H to 1 Mo; C to 1 Si; C to 1 Mo and 1 Si"}, "after": {"eV_against_the_top_on_the_structures_mesh": -0.3, "parting_C1–H2_Å": 2.75, "bonded": "C to 2 Mo and 1 Si; H to 1 Mo and 1 Si; C to 1 Si; C to 1 Mo and 1 Si"}}, "at_the_top": {"bonds_to_the_slab_Å": {"C1–Si(s)": [2.0], "C1–Mo(s)": [2.11, 2.17], "H2–Mo(s)": [1.72], "C7–Si(s)": [1.97], "C9–Si(s)": [1.83], "C9–Mo(s)": [2.33]}, "own_bonds_Å": {"C1–C3": 1.44, "C3–C5": 1.37, "C5–C7": 1.48, "C7–C9": 1.52}, "bader_charge_e": -2.51, "bader_charges_e": {"C1": -0.96, "C3": -0.01, "C5": -0.03, "C7": -0.51, "C9": -0.97}, "work_function_eV": {"clean": 4.92, "with_it": 4.45}, "d_band_centre_of_the_bonded_atoms_when_clean_eV": -0.32, "largest_move_of_a_slab_atom_Å": 0.2, "wavenumbers_cm-1": "699i 166 202 247 292 359 409 435 463 496 565 656 738 747 798 909 914 981 1027 1116 1138 1186 1257 1363 1496 1809 2919 2969 3009 3066", "structure_Å": "C1 0.00 0.00 0.43; H2 1.65 0.20 0.88; C3 -0.62 0.21 1.71; H4 -0.50 1.18 2.20; C5 -1.46 -0.71 2.27; H6 -2.04 -0.43 3.15; C7 -1.60 -2.09 1.76; H8 -2.07 -2.74 2.52; C9 -0.33 -2.66 1.14; H10 0.59 -2.60 1.75; Si(s) -1.01 1.12 -0.89; Mo(s) 1.71 0.46 -0.82; Mo(s) -0.14 -1.61 -0.93; Si(s) -2.60 -2.23 0.07; Si(s) -0.61 -4.06 0.01"}}, "run_times": ["a search for a fragment's poses with the learned potential PET-MAD (64 atoms): 880 s on 16 vCPUs (Intel Xeon).", "a search for a step's saddles with the learned potential PET-MAD (64 atoms): 606 s on 16 vCPUs (Intel Xeon).", "rev-vdW-DF2 search for a saddle and its ends in our DFT code, with the learned potential PET-MAD choosing the steps (64 atoms): 518 s on 16 vCPUs (Intel Xeon).", "rev-vdW-DF2 relaxation of a slab in our DFT code (54 atoms): 20 s on 16 vCPUs (AMD EPYC).", "rev-vdW-DF2 single point on a slab in our DFT code, with a search for lower electronic states, 3 runs (54 to 64 atoms): 14 to 590 s each on 16 vCPUs (AMD EPYC, Intel Xeon).", "r²SCAN+rVV10 single point on a slab in our DFT code, with a search for lower electronic states, 2 runs (54 to 64 atoms): 103 to 105 s each on 16 vCPUs (AMD EPYC, Intel Xeon).", "optB88-vdW single point on a slab in our DFT code, with a search for lower electronic states, 2 runs (54 to 64 atoms): 19 to 54 s each on 16 vCPUs (AMD EPYC, Intel Xeon).", "RPBE single point on a slab in our DFT code, with a search for lower electronic states, 2 runs (54 to 64 atoms): 16 to 56 s each on 16 vCPUs (AMD EPYC, Intel Xeon).", "searches for saddles and their ends with a learned potential, and not DFT (64 atoms): 18 s on one shared H100.", "rev-vdW-DF2 force constants of an adsorbate by finite differences in our DFT code, 2 runs (64 atoms): 589 to 917 s each on 16 vCPUs (Intel Xeon)."]}